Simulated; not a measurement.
{"formula": "Ti2Ge3Si", "space_group": "Pmma", "property": "dilute substitutional solute", "of": {"solute": "Pd"}, "method": {"name": "r²SCAN supercell, relaxed in a fixed cell and corrected for its strain", "program": "dft", "known_error": "In pure non-magnetic metals, plain r²SCAN missed 22 measured heats of solution by 0.13 eV on average and up to 0.5, 32 changes of volume by 0.6 Å³ and up to 3.8, with transition metals' the worst, and 18 bindings with a vacancy by 0.07 eV and up to 0.2, and all three heats at saturation were 0.3 to 0.7 eV too high; no compound was checked."}, "notes": ["One atom of Pd took the place of one of Si or Ge or Ti in a supercell of 96 atoms that repeats every 10.3 Å, and the atoms were relaxed in the fixed cell. Each of six unlike sites was calculated.", "No site between the atoms was calculated. Each relaxation kept its starting symmetry, so a lower form with less would have been missed. Zero-point motion and the entropy of vibrations are left out.", "An element's sites are numbered in the order in which the structure lists them."], "values": {"replaces": "Si", "heat_of_solution_from_its_element_eV": -1.06, "chemical_potential_of_the_replaced_atom_for_that_heat_from_its_element_eV": -0.27, "heat_of_solution_at_saturation_eV": -0.05, "change_of_volume_Å3_per_solute_atom": 0.6}, "structure": {"cell": {"a": 3.639, "b": 3.61, "c": 14.252}, "sites": [["Ti", "2e", 0.25, 0, 0.1079], ["Ti", "2f", 0.25, 0.5, 0.6076], ["Ge", "2e", 0.25, 0, 0.4379], ["Ge", "2e", 0.25, 0, 0.7497], ["Ge", "2f", 0.25, 0.5, 0.9379], ["Si", "2f", 0.25, 0.5, 0.2499]], "relaxed_in": "r²SCAN", "starting_structure": "an ordered model of a disordered alloy, made by putting other elements into a structure from the Materials Project or the Crystallography Open Database and relaxing it with the learned potential PET-OMat"}, "ground_state": {"method": "r²SCAN", "program": "dft", "energy_above_hull_meV_per_atom": 54, "magnetic_order": "none"}, "notes_on_the_results": {"notes": ["Its heat of solution on Si is −1.06 eV, counted from fcc Pd (space group Fm-3m, ferromagnetic in r²SCAN, unlike the real metal; the moments lower it by about 10 meV per atom), so dissolving it gives off heat. That is for the growth of the host that favours the solute most, with a chemical potential, counted from the element at 0 K, of −0.27 eV for Si, in equilibrium with elemental Ge and solid Ti₅Ge₄ from the Materials Project. It would be −1.04 eV on Ge2, −0.28 eV on Ge3, −0.26 eV on Ge1, 0.93 eV on Ti1 and 0.94 eV on Ti2, in the growth that favours each. At saturation the heat on Si is −0.05 eV, with chemical potentials, counted from the elements at 0 K, of −1.02 eV for Pd and −0.27 eV for Si, in equilibrium with elemental Ge, solid Ti₅Ge₄ from the Materials Project and solid TiPdSi from the Materials Project. With little or no cost even then, it may dissolve far beyond the dilute limit, or form a compound that isn't listed. The host lies 54 meV per atom above its competing phases, which set the chemical potentials. Its own atoms' are on average that much higher, and one element's may be several times that, which would shift the heats.", "Relaxing moves the nearest atoms: 4 Ge by 0.03 Å inwards on average; 4 Ti by 0.12 Å outwards on average. By the cell's stress and the host's bulk modulus, each atom of Pd would swell the crystal by 0.6 Å³, or 4% of a mean atom's volume. The Pd has next to no moment."]}, "run_times": {"this_property": ["Choice of a supercell: 2 s on 16 vCPUs (Intel Xeon).", "r²SCAN single point, 15 runs: from 13 s (12 atoms, 864 k-points) to 5.5 min (96 atoms, 108 k-points) on 16 vCPUs (AMD EPYC), summing to 48 min.", "r²SCAN relaxation in a fixed cell, 12 runs (96 atoms, 16 k-points): from 86 s (4 steps) to 2.7 min (7 steps) on 16 vCPUs (AMD EPYC), summing to 23 min.", "Together these used 19 vCPU-hours.", "Its runs, timed or not, include those on the perfect crystal, but not any shared ones behind its elements' energies and its competing phases."]}}